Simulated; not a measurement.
{"material": "Al(111) on AlF₃(11−20) (rhombohedral trifluoride structure)", "family": "metal films on oxides and halides", "design": {"metal": "Al(111)", "substrate": "AlF3(11-20)"}, "interface": "Al(111) on AlF₃(11−20) (rhombohedral trifluoride structure)", "metal_structure": "fcc", "model": "A clean film on a clean face, at 0 K. It is strained to a common cell with at least six of its atoms to a layer, and never to a smaller one or a multiple of that, even where the two lattices match, so it usually meets the face at many different sites. The work of adhesion is the work to part them, or twice the metal's surface energy if that is less. The contact angle follows from it by the Young–Dupré equation.", "method": "r²SCAN+rVV10 with PAW at 450 eV, in the DFT code. The learned potential PET-MAD searched for the face's reconstruction and the film's placing, and DFT relaxed the lowest that it found, with the ceramic's lower half held and the film's outer layers rigid. There is no dipole correction. Each material's crystal and surface energy, and an insulator's band edges, were calculated once beforehand, and aren't among this design's timed runs.", "check_against_measurements": {"summary": "The work of adhesion was compared with published wetting, mostly read at second hand (Harding 1970, Ogino 1973, Li 1992, Gladkikh 2015, and others). Nearly all is of liquid drops, whose works were divided by 0.78, the median ratio of the liquids' measured tensions to the calculated surface energies. On 46 pairs, changes were 0.73 J/m² off, against 0.84 for predicting none, but changes of substrate alone were no better than predicting none, and Fe, Co and Ni on silica came out about 1 J/m² too low. So the least change is supported only for a change of metal. A single contact angle, fitted to all pairs, does better, at 0.60. Pairs that reacted in the laboratory were left out, though some are allowed here, such as Ti on MgO. The angle was not scored, and the height and the barrier are unchecked. Three pairs that were found later, on Y₂O₃ and BaTiO₃, were missed by 0.4 to 0.6 J/m², and leave those figures nearly as they are. Only 16 of the listed crystals were compared, so the rest are unchecked, as are films of Sb, Bi and compounds.", "properties": {"work of adhesion": {"bar": "missed, with an error in a change of 0.73 J/m² where at most 0.45 was allowed, and 73% of signs right where 80% were needed", "least_change_taken_as_resolved": "0.8 J/m²"}}, "failed": {"a work of adhesion's change between two substrates": "an error in a change of 0.68 J/m², against a bar of 0.45 and 0.60 for predicting no change"}}, "work_of_adhesion_J_per_m2": 0.2, "work_to_part_J_per_m2": 0.2, "work_to_part_before_sides_relax_J_per_m2": 0.21, "work_to_part_by_PET_MAD_J_per_m2": 0.22, "given_back_as_sides_relax_J_per_m2": {"film": 0.0, "ceramic": 0.01}, "contact_angle_degrees": 144, "metal_surface_energy_J_per_m2": 1.03, "ceramic_surface_energy_mean_of_both_faces_J_per_m2": 1.27, "first_layer_above_highest_ceramic_atom_angstrom": 2.71, "first_layer_to_nearest_ceramic_atom": {"Al–F": {"least_angstrom": 2.72, "mean_angstrom": 3.38, "film_atoms": 10, "film_atoms_near_the_least": 1, "near_means_within_angstrom": 0.35}, "Al–Al": {"least_angstrom": 4.19, "mean_angstrom": 4.62, "film_atoms": 10, "film_atoms_near_the_least": 4, "near_means_within_angstrom": 0.35}}, "in_the_top_angstrom_of_a_cell_of_the_bare_face": "3 F", "area_angstrom2": 69.3, "film_principal_strains": [0.038, -0.0319], "angle_as_laid_between_film_shortest_in_plane_bond_and_face_shortest_repeat_degrees": 28.2, "k_mesh": [5, 2, 1], "electron_barrier_with_HSE06_edges_eV": 1.12, "ceramic_HSE06_gap_on_its_mesh_eV": 10.71, "barrier_range_over_the_middle_atoms_eV": 0.25, "barrier_definition": "The bulk's HSE06 conduction edge, lined up on the electrostatic potential at the slab's middle atoms, less the slab's r²SCAN+rVV10 Fermi level. The range is the span of those atoms' line-ups. That span is between single sites of a thin, relaxed slab, and isn't the mean's error. In 173 test designs the innermost atoms alone moved the mean by at most about 0.25 eV.", "bulk_HSE06_and_r2SCAN_edges_seconds_on_16_CPUs": 45, "crystals": ["AlF₃ is indexed in R-3c, with a = 4.802 Å, c = 12.491 Å, as DFT relaxed it. It started from the Crystallography Open Database's entry 1000467, which PET-MAD relaxed first."], "structure_relaxed_by_PET_MAD": {"cell_angstrom": [[0.284, 4.994, 0.0], [-13.867, 0.0, 0.0], [0.0, 0.0, 30.541]], "elements": ["F", "F", "F", "F", "F", "F", "Al", "Al", "Al", "Al", "F", "F", "F", "F", "F", "F", "F", "F", "F", "F", "F", "F", "Al", "Al", "Al", "Al", "F", "F", "F", "F", "F", "F", "F", "F", "F", "F", "F", "F", "Al", "Al", "Al", "Al", "F", "F", "F", "F", "F", "F", "F", "F", "F", "F", "F", "F", "Al", "Al", "Al", "Al", "F", "F", "F", "F", "F", "F", "Al", "Al", "Al", "Al", "Al", "Al", "Al", "Al", "Al", "Al", "Al", "Al", "Al", "Al", "Al", "Al", "Al", "Al", "Al", "Al", "Al", "Al", "Al", "Al", "Al", "Al", "Al", "Al", "Al", "Al", "Al", "Al", "Al", "Al", "Al", "Al", "Al", "Al", "Al", "Al"], "positions_angstrom": [[-3.936, 0.872, 5.5], [-10.87, 0.872, 5.5], [-6.182, 4.122, 5.5], [-13.116, 4.122, 5.5], [-1.734, 0.0, 6.392], [-8.668, 0.0, 6.392], [-13.571, 4.937, 6.85], [-6.637, 4.937, 6.85], [-3.481, 0.057, 6.85], [-10.415, 0.057, 6.85], [-4.917, 4.994, 7.476], [-11.851, 4.994, 7.476], [-0.208, 1.531, 7.646], [-7.142, 1.531, 7.646], [-2.976, 3.464, 7.646], [-9.909, 3.464, 7.646], [-0.15, 3.963, 8.249], [-7.084, 3.963, 8.249], [-3.035, 1.031, 8.248], [-9.968, 1.031, 8.248], [-5.059, 2.497, 8.707], [-11.992, 2.497, 8.707], [-3.332, 2.525, 9.167], [-10.266, 2.525, 9.167], [-13.719, 2.47, 9.167], [-6.786, 2.47, 9.167], [-1.592, 2.497, 9.636], [-8.526, 2.497, 9.636], [-6.526, 0.996, 10.129], [-13.46, 0.996, 10.129], [-3.591, 3.998, 10.129], [-10.524, 3.998, 10.129], [-3.702, 1.545, 10.692], [-10.648, 1.548, 10.672], [-6.411, 3.452, 10.683], [-13.343, 3.449, 10.674], [-1.458, 4.968, 11.141], [-8.378, 5.024, 11.137], [-13.574, 4.972, 11.543], [-6.642, 4.982, 11.546], [-3.479, 0.01, 11.544], [-10.414, 0.029, 11.541], [-5.199, 0.005, 12.059], [-12.138, 0.006, 12.051], [-0.335, 1.48, 12.492], [-7.174, 1.493, 12.528], [-2.924, 3.518, 12.564], [-9.81, 3.523, 12.484], [-0.063, 4.083, 13.135], [-7.01, 4.096, 13.146], [-3.118, 0.895, 13.16], [-10.056, 0.923, 13.13], [-5.035, 2.572, 13.425], [-11.998, 2.497, 13.193], [-3.301, 2.465, 13.915], [-10.295, 2.529, 13.833], [-13.694, 2.477, 13.83], [-6.822, 2.512, 13.896], [-1.577, 2.552, 14.384], [-8.56, 2.501, 14.359], [-3.72, 2.69, 15.569], [-10.779, 3.244, 15.253], [-6.385, 1.911, 15.39], [-13.242, 1.733, 15.244], [-6.184, 7.599, 18.1], [-4.969, 5.098, 18.148], [-8.977, 7.6, 18.147], [-7.758, 5.089, 18.156], [-11.782, 7.592, 18.112], [-10.53, 5.113, 18.157], [-14.577, 7.6, 18.154], [-13.3, 5.083, 18.146], [-17.298, 7.638, 17.64], [-16.084, 5.131, 18.129], [-6.421, 4.25, 20.443], [-4.879, 6.77, 20.432], [-9.198, 4.259, 20.456], [-7.658, 6.76, 20.449], [-11.975, 4.256, 20.454], [-10.443, 6.762, 20.449], [-14.753, 4.267, 20.443], [-13.218, 6.764, 20.447], [-17.52, 4.248, 20.406], [-16.009, 6.775, 20.42], [-6.29, 5.895, 22.738], [-5.045, 3.398, 22.738], [-9.063, 5.895, 22.738], [-7.818, 3.398, 22.738], [-11.837, 5.895, 22.738], [-10.592, 3.398, 22.738], [-14.61, 5.895, 22.738], [-13.366, 3.398, 22.738], [-17.384, 5.895, 22.738], [-16.139, 3.398, 22.738], [-6.195, 7.56, 25.042], [-4.95, 5.062, 25.042], [-8.969, 7.56, 25.042], [-7.724, 5.062, 25.042], [-11.742, 7.56, 25.042], [-10.497, 5.062, 25.042], [-14.516, 7.56, 25.042], [-13.271, 5.062, 25.042], [-17.289, 7.56, 25.042], [-16.044, 5.062, 25.042]]}, "structure_relaxed_by_DFT": {"cell_angstrom": [[0.284, 4.994, 0.0], [-13.867, 0.0, 0.0], [0.0, 0.0, 30.541]], "elements": ["F", "F", "F", "F", "F", "F", "Al", "Al", "Al", "Al", "F", "F", "F", "F", "F", "F", "F", "F", "F", "F", "F", "F", "Al", "Al", "Al", "Al", "F", "F", "F", "F", "F", "F", "F", "F", "F", "F", "F", "F", "Al", "Al", "Al", "Al", "F", "F", "F", "F", "F", "F", "F", "F", "F", "F", "F", "F", "Al", "Al", "Al", "Al", "F", "F", "F", "F", "F", "F", "Al", "Al", "Al", "Al", "Al", "Al", "Al", "Al", "Al", "Al", "Al", "Al", "Al", "Al", "Al", "Al", "Al", "Al", "Al", "Al", "Al", "Al", "Al", "Al", "Al", "Al", "Al", "Al", "Al", "Al", "Al", "Al", "Al", "Al", "Al", "Al", "Al", "Al", "Al", "Al"], "positions_angstrom": [[-3.936, 0.872, 5.5], [-10.87, 0.872, 5.5], [-6.182, 4.122, 5.5], [-13.116, 4.122, 5.5], [-1.734, 0.0, 6.392], [-8.668, 0.0, 6.392], [-13.571, 4.937, 6.85], [-6.637, 4.937, 6.85], [-3.481, 0.057, 6.85], [-10.415, 0.057, 6.85], [-4.917, 4.994, 7.476], [-11.851, 4.994, 7.476], [-0.208, 1.531, 7.646], [-7.142, 1.531, 7.646], [-2.976, 3.464, 7.646], [-9.909, 3.464, 7.646], [-0.15, 3.963, 8.249], [-7.084, 3.963, 8.249], [-3.035, 1.031, 8.248], [-9.968, 1.031, 8.248], [-5.059, 2.497, 8.707], [-11.992, 2.497, 8.707], [-3.332, 2.525, 9.167], [-10.266, 2.525, 9.167], [-13.719, 2.47, 9.167], [-6.786, 2.47, 9.167], [-1.592, 2.497, 9.636], [-8.526, 2.497, 9.636], [-6.526, 0.996, 10.129], [-13.46, 0.996, 10.129], [-3.591, 3.998, 10.129], [-10.524, 3.998, 10.129], [-3.704, 1.527, 10.64], [-10.647, 1.527, 10.634], [-6.402, 3.471, 10.632], [-13.339, 3.469, 10.633], [-1.456, 4.976, 11.113], [-8.386, 4.996, 11.091], [-13.578, 4.963, 11.577], [-6.654, 4.964, 11.578], [-3.477, 0.025, 11.578], [-10.403, 0.033, 11.576], [-5.206, 0.014, 12.03], [-12.132, 0.003, 12.029], [-0.309, 1.474, 12.474], [-7.24, 1.483, 12.467], [-2.911, 3.543, 12.543], [-9.811, 3.527, 12.483], [-0.06, 4.031, 13.099], [-7.018, 4.026, 13.093], [-3.12, 0.958, 13.105], [-10.04, 0.97, 13.097], [-5.058, 2.552, 13.299], [-11.989, 2.494, 13.248], [-3.332, 2.519, 13.917], [-10.269, 2.562, 13.882], [-13.704, 2.433, 13.876], [-6.793, 2.427, 13.885], [-1.577, 2.516, 14.36], [-8.53, 2.507, 14.379], [-3.816, 3.092, 15.39], [-10.754, 3.486, 15.161], [-6.345, 1.393, 15.096], [-13.242, 1.482, 15.142], [-6.264, 7.655, 18.114], [-5.02, 5.153, 18.114], [-9.035, 7.64, 18.108], [-7.796, 5.142, 18.07], [-11.814, 7.642, 18.122], [-10.565, 5.153, 18.099], [-14.59, 7.649, 18.102], [-13.342, 5.138, 18.085], [-17.361, 7.648, 18.079], [-16.11, 5.156, 18.067], [-6.4, 4.28, 20.417], [-4.866, 6.779, 20.43], [-9.167, 4.28, 20.413], [-7.644, 6.771, 20.415], [-11.945, 4.278, 20.426], [-10.416, 6.773, 20.424], [-14.717, 4.28, 20.403], [-13.194, 6.771, 20.422], [-17.488, 4.28, 20.419], [-15.967, 6.774, 20.414], [-6.265, 5.931, 22.72], [-5.02, 3.434, 22.72], [-9.038, 5.931, 22.72], [-7.794, 3.434, 22.72], [-11.812, 5.931, 22.72], [-10.567, 3.434, 22.72], [-14.585, 5.931, 22.72], [-13.34, 3.434, 22.72], [-17.359, 5.931, 22.72], [-16.114, 3.434, 22.72], [-6.17, 7.595, 25.024], [-4.925, 5.098, 25.024], [-8.944, 7.595, 25.024], [-7.699, 5.098, 25.024], [-11.717, 7.595, 25.024], [-10.472, 5.098, 25.024], [-14.491, 7.595, 25.024], [-13.246, 5.098, 25.024], [-17.264, 7.595, 25.024], [-16.019, 5.098, 25.024]]}, "run_times": ["search of a film's placings with PET-MAD (104 atoms): 86 s on 16 vCPUs (AMD EPYC).", "r²SCAN+rVV10 relaxation of a slab, 5 runs (40 to 104 atoms): 17 to 330 s each on 16 vCPUs (AMD EPYC).", "r²SCAN+rVV10 levels of a slab (104 atoms): 61 s on 16 vCPUs (AMD EPYC)."]}